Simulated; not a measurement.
{"formula": "HgMn(SeO4)2", "space_group": "C2/m", "property": "effective masses", "method": {"name": "r²SCAN+U without spin–orbit coupling or phonons, as the bare bands' conductivity masses, averaged over each edge's carriers at 300 K", "program": "The DFT code and BoltzTraP2 26.3.1", "known_error": "We have no test on magnets, whose masses depend strongly on the functional and the U."}, "notes": ["A carrier's mass is the harmonic mean over directions.", "The distance to the next band is the least at one k-point, among the states within 0.1 eV of the edge.", "The masses are averaged over magnetic domains.", "The moments are held in their order, which a real crystal may have lost at 300 K. Another order, even of nearly the same energy, can halve or double a heavy mass.", "These masses can depend strongly on the U, and with the same U two codes differed by a quarter in one of our tests. Real carriers in such a crystal may hop as small polarons, which are left out.", "The remaining notes are on the crystal's structure and ground state.", "In our tests on oxides of divalent Mn or Ni, the gap in r²SCAN with a U was mostly too narrow, by up to 1.8 eV.", "r²SCAN+U can choose the wrong magnetic order, or give one to a crystal that really has none."], "caution": "Some of these results are doubtful; see the notes after them.", "structure": {"cell": {"a": 8.493, "b": 5.676, "c": 7.247, "beta": 93.86}, "sites": [["Hg", "2a", 0, 0, 0], ["Mn", "2c", 0, 0, 0.5], ["Se", "4i", 0.3494, 0, 0.2673], ["O", "4i", 0.2379, 0, 0.4408], ["O", "4i", 0.2533, 0, 0.0601], ["O", "8j", 0.0369, 0.2623, 0.7229]], "relaxed_in": "r²SCAN+U (U = 1.7 eV on Mn)", "starting_structure": "a calculated one from the Alexandria database"}, "values": {"electron_mass_mₑ": 0.48, "electron_masses_by_direction_mₑ": {"at 12° from the normal to the bc plane": 0.43, "along b": 0.45, "at 12° from c": 0.57}, "electron_density_of_states_mass_mₑ": 0.47, "effective_density_of_conduction_states_at_300_K_per_cm3": 8.1e+18, "distance_to_the_next_conduction_band_of_its_spin_eV": 1.36, "hole_mass_mₑ": 2.4, "hole_masses_by_direction_mₑ": {"at 10° from [10−1]": 1.8, "at 19° from [101]": 2.2, "along b": 4.5}, "hole_density_of_states_mass_mₑ": 2.6, "effective_density_of_valence_states_at_300_K_per_cm3": 1.1e+20, "distance_to_the_next_valence_band_of_its_spin_eV": 0.28}, "ground_state": {"method": "r²SCAN+U", "program": "dft", "energy_above_hull_meV_per_atom": 28, "magnetic_order": "antiferromagnetic"}, "notes_on_the_results": {"notes": ["The gap of these bands, 1.26 eV, is well under HSE06's, 2.27, so their edges may be other states than the real ones, or have other shapes.", "The magnetic cell is twice as large as the crystal's primitive cell. That folds the bands, so the next band can be the same one, brought from another wavevector."]}, "run_times": {"this_property": ["r²SCAN+U single point with band energies, 5 runs (24 atoms, 128 k-points, spin-polarised): from 45 s (bands at 74 k-points) to 1.7 min (bands at 267 k-points) on 16 vCPUs (Intel Xeon), summing to 6.7 min.", "BoltzTraP2, band interpolation and Boltzmann transport (24 atoms, 6 bands, 604 irreducible k-points): 5 s on 4 vCPUs (Intel Xeon).", "Together these used 1.8 vCPU-hours."]}}